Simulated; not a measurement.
{"material": "amorphous C₇₃Si₂₇ at 2.755 g/cm³", "family": "covalent amorphous films", "design": {"base": "C", "second": "Si", "second_percent": 27, "third": null, "third_percent": 0, "fourth": null, "fourth_percent": 0, "packing": 97}, "nominal_atomic_percent": {"C": 73.0, "Si": 27.0}, "method": "One cell of this glass, which learned potentials quenched from the melt and DFT then relaxed. One cell's values scatter about the glass's. Springs hindered gas molecules from forming while it was hot, and where there is Si they also hinder any O from bonding to C or H. The density is an input. So fast a quench leaves far more dangling bonds than a real film has, and the composition may really crystallise or unmix. VASP then calculated the cells in r²SCAN+rVV10 at one k-point, without spin. A cell counts as relaxed if no force is over 0.15 eV/Å. A learned potential proposes how the ions follow a strain or a field, and directions in which it slides are pinned. That can leave one cell's modulus a fifth too high. The moduli are Voigt's averages, an upper bound. Neighbours are counted within 0.4 Å of the sum of their covalent radii but not across four-membered rings, and their means are over the atoms other than hydrogen. The mean bond length averages each kind of bond's median, and leaves out bonds to hydrogen. The formation energy is from the elements' crystals and molecules, whose runs had their own cutoff and k-meshes, with no correction. The electrons' responses are plain r²SCAN's. The spectrum is of independent electrons on a finer mesh, with the empty bands raised by HSE06's shift. The index is at 633 nm, from ε∞ in a finite field, with that spectrum's dispersion. A defect's absorption can pull a cell's index below √ε∞.", "check_against_measurements": {"summary": "Against measurements on deposited films, at their measured densities, this method's mean error, and its root-mean-square error in a change, were: Young's modulus 15% high and 31% (9 cases, and 4 with no value); index 31% high and 76% (10 cases, and 7 with no value); dielectric constant κ 4% low and 23% (13 cases, and 1 with no value). Over amorphous materials of all sorts, they were 1% high and 2% for 50 bond lengths, and 1% high and 13% for 53 coordination numbers. The index did no better than predicting no change. No formation energy or thermal conductivity was compared.", "properties": {"Young's modulus": {"bar": "missed, with an error in a change of 31%, against a bar of 22% and 143% for predicting no change", "least_change_taken_as_resolved": "37%"}, "dielectric constant κ": {"bar": "missed, with an error in a change of 23%, against a bar of 15% and 40% for predicting no change", "least_change_taken_as_resolved": "27%"}, "mean bond length": {"bar": "missed, with an error in a change of 2.7% among films, against a bar of 2% and 22% for predicting no change", "least_change_taken_as_resolved": "4%"}, "mean coordination number": {"bar": "missed, with an error in a change of 13% (15% among films), against a bar of 10% and 69% for predicting no change", "least_change_taken_as_resolved": "17%"}}, "failed": {"refractive index": "an error in a change of 76%, against a bar of 3.5% and 18% for predicting no change"}}, "atoms_in_the_cell": {"C": 73, "Si": 27}, "density_g_per_cm3": 2.755, "youngs_modulus_gpa": 265.289, "mean_coordination": 3.54, "mean_bond_length_angstrom": 1.72, "formation_energy_ev_per_atom": 0.505, "pressure_gpa": 5.71, "bulk_modulus_gpa": 192.615, "shear_modulus_gpa": 104.407, "hse06_gap_between_levels_at_gamma_ev": 0.374, "failures": ["It gave no response to a field. Its gap in r²SCAN is under 0.25 eV, which is too narrow for a finite field."], "structure_from_the_learned_potential": {"cubic_cell_side_angstrom": 9.952, "positions_angstrom": {"C": [[5.807, 5.919, 8.38], [7.315, 1.54, 7.439], [9.437, 7.655, 0.154], [9.29, 0.216, 6.939], [8.201, 2.657, 7.575], [6.996, 5.44, 1.947], [1.717, 3.652, 5.725], [6.766, 7.721, 3.62], [3.704, 6.295, 7.157], [8.507, 8.366, 0.986], [6.643, 5.504, 5.32], [2.029, 6.041, 0.75], [5.166, 2.681, 5.603], [1.737, 6.108, 2.27], [9.177, 6.353, 8.061], [0.144, 7.68, 3.462], [8.499, 9.757, 1.001], [7.303, 1.816, 0.541], [8.956, 1.33, 4.02], [1.913, 8.783, 2.507], [7.999, 0.281, 7.486], [4.928, 3.879, 6.522], [6.067, 2.393, 0.065], [5.77, 5.008, 9.405], [1.325, 7.488, 2.744], [8.071, 3.82, 9.632], [1.877, 9.914, 6.041], [4.861, 2.272, 1.049], [8.987, 6.452, 9.512], [7.964, 2.221, 4.49], [4.149, 3.552, 7.697], [2.539, 4.952, 0.111], [1.316, 1.234, 6.035], [3.168, 9.769, 9.823], [9.596, 3.425, 3.324], [6.007, 0.057, 5.156], [3.641, 3.554, 2.999], [5.261, 1.481, 2.396], [9.873, 5.555, 7.186], [1.144, 1.346, 2.764], [1.101, 8.766, 6.222], [9.445, 6.479, 4.07], [0.841, 8.086, 9.78], [9.885, 9.115, 3.586], [5.901, 9.326, 7.974], [7.589, 3.821, 8.184], [8.321, 3.486, 3.995], [4.1, 2.124, 8.077], [3.997, 0.735, 2.944], [8.435, 2.429, 0.127], [7.27, 9.067, 7.76], [2.053, 2.533, 0.577], [1.941, 7.264, 9.901], [4.905, 8.373, 7.592], [8.804, 9.882, 3.968], [1.217, 1.651, 1.267], [9.75, 8.895, 6.645], [4.757, 6.949, 8.088], [4.139, 3.619, 1.512], [3.342, 9.821, 6.025], [6.564, 3.72, 9.358], [7.329, 0.604, 1.3], [9.534, 2.595, 7.252], [1.064, 9.778, 3.002], [0.075, 1.388, 6.672], [1.82, 4.795, 4.989], [2.826, 3.713, 0.785], [3.764, 8.64, 6.823], [6.414, 0.511, 2.306], [2.97, 7.454, 6.652], [2.211, 2.29, 5.456], [0.011, 2.073, 3.352], [1.712, 7.497, 6.098]], "Si": [[3.41, 9.386, 1.727], [7.095, 7.352, 1.861], [4.659, 5.571, 5.547], [5.289, 2.993, 3.712], [8.516, 5.191, 0.81], [0.803, 3.965, 7.317], [6.606, 4.916, 7.033], [4.9, 7.433, 3.818], [2.892, 4.816, 8.204], [3.485, 1.611, 9.765], [0.029, 5.141, 2.697], [5.76, 1.243, 8.386], [7.007, 9.495, 3.817], [2.711, 1.999, 3.54], [5.233, 5.212, 1.195], [4.835, 7.502, 1.428], [0.658, 6.111, 5.553], [6.921, 4.593, 3.666], [3.638, 7.954, 9.466], [6.645, 1.613, 5.622], [9.695, 1.107, 0.308], [2.895, 5.155, 3.56], [8.368, 7.734, 7.047], [3.78, 1.663, 6.316], [7.776, 6.895, 4.924], [1.366, 9.775, 9.326], [4.418, 9.603, 4.495]]}}, "structure_relaxed_by_dft": {"cubic_cell_side_angstrom": 9.952, "positions_angstrom": {"C": [[5.807, 5.942, 8.368], [7.306, 1.549, 7.393], [9.467, 7.64, 0.134], [9.273, 0.222, 6.938], [8.191, 2.657, 7.566], [7.007, 5.414, 1.947], [1.728, 3.642, 5.766], [6.808, 7.767, 3.621], [3.645, 6.294, 7.219], [8.548, 8.347, 1.01], [6.589, 5.521, 5.271], [2.007, 6.046, 0.848], [5.133, 2.714, 5.579], [1.741, 6.114, 2.36], [9.182, 6.34, 8.053], [0.129, 7.718, 3.481], [8.526, 9.733, 0.986], [7.333, 1.795, 0.485], [8.949, 1.363, 4.0], [1.924, 8.794, 2.553], [7.98, 0.289, 7.456], [4.92, 3.893, 6.55], [6.103, 2.407, 0.036], [5.787, 5.031, 9.387], [1.334, 7.513, 2.804], [8.128, 3.811, 9.603], [1.853, 9.906, 6.014], [4.897, 2.265, 1.014], [8.984, 6.469, 9.501], [7.957, 2.257, 4.464], [4.145, 3.535, 7.724], [2.448, 4.933, 0.221], [1.295, 1.232, 5.988], [3.202, 9.704, 9.848], [9.628, 3.464, 3.349], [6.017, 0.089, 5.156], [3.62, 3.545, 2.933], [5.28, 1.487, 2.364], [9.872, 5.521, 7.203], [1.145, 1.364, 2.749], [1.072, 8.762, 6.229], [9.442, 6.491, 4.092], [0.871, 8.098, 9.747], [9.883, 9.144, 3.6], [5.889, 9.324, 7.906], [7.584, 3.83, 8.16], [8.356, 3.534, 4.019], [4.069, 2.087, 8.055], [4.016, 0.754, 2.926], [8.476, 2.403, 0.055], [7.246, 9.059, 7.728], [2.153, 2.438, 0.601], [1.946, 7.261, 0.031], [4.869, 8.365, 7.569], [8.809, 9.923, 3.969], [1.157, 1.66, 1.255], [9.721, 8.887, 6.659], [4.722, 6.955, 8.122], [4.17, 3.601, 1.449], [3.318, 9.808, 6.009], [6.593, 3.737, 9.335], [7.345, 0.587, 1.265], [9.536, 2.591, 7.262], [1.082, 9.808, 3.03], [0.066, 1.396, 6.653], [1.8, 4.779, 5.027], [2.809, 3.675, 0.802], [3.728, 8.632, 6.814], [6.419, 0.501, 2.266], [2.918, 7.438, 6.682], [2.211, 2.28, 5.448], [0.027, 2.105, 3.356], [1.669, 7.482, 6.111]], "Si": [[3.408, 9.37, 1.757], [7.112, 7.343, 1.872], [4.594, 5.629, 5.467], [5.287, 2.997, 3.678], [8.517, 5.183, 0.831], [0.829, 3.942, 7.4], [6.531, 4.897, 6.99], [4.938, 7.51, 3.918], [2.877, 4.782, 8.271], [3.551, 1.526, 9.757], [0.024, 5.179, 2.724], [5.746, 1.253, 8.334], [7.017, 9.525, 3.811], [2.707, 2.003, 3.53], [5.269, 5.188, 1.18], [4.844, 7.456, 1.53], [0.625, 6.075, 5.563], [6.925, 4.588, 3.659], [3.656, 7.905, 9.558], [6.628, 1.663, 5.576], [9.726, 1.069, 0.265], [2.928, 5.115, 3.63], [8.354, 7.712, 7.037], [3.765, 1.662, 6.3], [7.765, 6.893, 4.905], [1.414, 9.769, 9.211], [4.432, 9.649, 4.475]]}}, "run_times": ["melt and quenches on learned NEPs in LAMMPS, and an anneal on PET-MAD-S 1.6, 6 runs (100 atoms): 2,692 to 4,969 s each on 4 vCPUs (AMD EPYC, Intel Xeon).", "r²SCAN+rVV10 relaxation in VASP, 6 runs (100 atoms): 369 to 611 s each on 16 vCPUs (AMD EPYC, Intel Xeon).", "r²SCAN response to a field in VASP, with no result, 3 runs: 48 to 60 s each on 16 vCPUs (AMD EPYC).", "r²SCAN+rVV10 elastic constants in VASP, 6 runs (100 atoms): 459 to 1,256 s each on 16 vCPUs (AMD EPYC, Intel Xeon).", "HSE06 levels in VASP, 4 runs (100 atoms): 67 to 98 s each on 16 vCPUs (AMD EPYC, Intel Xeon).", "r²SCAN optical spectrum in VASP, 4 runs (100 atoms): 352 to 501 s each on 16 vCPUs (AMD EPYC).", "r²SCAN response to a field in VASP (100 atoms): 1,459 s on 16 vCPUs (AMD EPYC).", "r²SCAN+rVV10 force constants in VASP (100 atoms): 654 s on 16 vCPUs (AMD EPYC)."]}